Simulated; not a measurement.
{"formula": "SrCaLa2Te4", "space_group": "P2/m", "property": "plasma frequency and Fermi velocity", "method": {"name": "r²SCAN+rVV10", "program": "The DFT code and BoltzTraP2 26.3.1", "known_error": "In our tests on 28 metals, its plasma frequencies missed the measured ones by 13% in the median and were mostly too high, most of all in the magnets Fe and FeSn, at 1.7 and 2.6 times the measured."}, "notes": ["BoltzTraP2 interpolated the bands from 4246 irreducible k-points. The sums over the Fermi surface are at 300 K, without spin–orbit coupling. The plasma frequency is Drude's, unscreened. All electrons are taken to have one mean free path λ, which isn't calculated. Correlations that make electrons heavier are left out."], "structure": {"cell": {"a": 7.866, "b": 4.539, "c": 8.034, "beta": 109.02}, "sites": [["Sr", "1a", 0, 0, 0], ["Ca", "1e", 0.5, 0.5, 0], ["La", "1f", 0, 0.5, 0.5], ["La", "1g", 0.5, 0, 0.5], ["Te", "2m", 0.2575, 0, 0.756], ["Te", "2n", 0.255, 0.5, 0.2483]], "relaxed_in": "r²SCAN+rVV10", "starting_structure": "a calculated one from the Alexandria database"}, "values": {"plasma_frequency_eV": 3.44, "rms_fermi_velocity_1e5_m_per_s": 5.65, "resistivity_times_mean_free_path_1e-16_ohm_m2": 24.5, "lowest_plasma_frequency_eV": 2.97, "highest_plasma_frequency_eV": 3.7, "resistivity_times_mean_free_path_along_best_axis_1e-16_ohm_m2": 21.5, "resistivity_times_mean_free_path_along_worst_axis_1e-16_ohm_m2": 31.5}, "ground_state": {"method": "r²SCAN+rVV10", "program": "dft", "energy_above_hull_meV_per_atom": 46, "magnetic_order": "none"}, "notes_on_the_results": {"notes": ["The plasma frequency is 3.70 eV along a, 3.60 along b and 2.97 normal to the ab plane, with a root mean square of 3.44. On their own k-mesh, these sums have 0.48 states per eV and atom at the Fermi level.", "The resistivity times λ is 21.5 × 10⁻¹⁶ Ω m² along a, 22.6 along b and 31.5 normal to the ab plane, with a harmonic mean of 24.5."]}, "run_times": {"this_property": ["r²SCAN+rVV10 single point with band energies, 10 runs (8 atoms, 168 k-points): from 13 s (bands at 216 k-points) to 50 s (bands at 2,123 k-points) on 16 vCPUs (AMD EPYC), summing to 4.5 min.", "BoltzTraP2, band interpolation and Boltzmann transport, 4 runs (8 atoms, 4 bands): from 2 s (216 irreducible k-points) to 8 s (1,552 irreducible k-points) on 4 vCPUs (AMD EPYC), summing to 16 s.", "BoltzTraP2, band interpolation and Boltzmann transport (8 atoms, 4 bands, 4,246 irreducible k-points): 43 s on 32 vCPUs (AMD EPYC).", "Together these used 95 vCPU-minutes."]}}